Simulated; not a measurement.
{"formula": "MnPF", "space_group": "P-1", "property": "refractive index and optical absorption", "method": {"name": "r²SCAN by independent particles, moved to HSE06's gap, without excitons, local fields, phonons or spin–orbit coupling", "program": "dft", "known_error": "We have no test on magnets, and in our tests on 54 other crystals with direct gaps over 1.2 eV, it missed the refractive index measured below the gap by 3% on average."}, "notes": ["In a magnet one shift for all transitions is crude, and those within an ion's own shell, which colour many such crystals, are missing.", "HSE06 can hold up moments and open a false gap in a compound that is really a metal, as many with one d electron or a mixed valence are.", "The onsets share the error of HSE06's gap. In our tests on 44 magnetic insulators of 3d metals, HSE06 missed the measured gap, mostly an edge of absorption, by 0.7 eV on average, and was usually too wide.", "Coordinates of k are in the reciprocal axes of the conventional cell.", "The remaining notes are on the crystal's structure and ground state.", "r²SCAN can choose the wrong magnetic order, or give one to a crystal that really has none."], "caution": "The crystal's structure or ground state is in some doubt; see the notes after the results.", "values": {"refractive_index_at_long_wavelengths": 3.03, "electronic_permittivity": 9.54, "refractive_index_at_589_nm": 3.22, "refractive_index_at_589_nm_by_polarisation": {"at 8° from c": 2.59, "at 23° from b": 3.04, "at 36° from a": 3.93}, "birefringence_at_long_wavelengths": 1.439, "birefringence_at_589_nm": 1.34, "abbe_number": null, "onset_of_direct_absorption_at_1_per_μm_eV": 1.15, "onset_above_band_gap_eV": 0.64, "onset_of_direct_absorption_at_10_per_μm_eV": 1.33, "direct_absorption_at_589_nm_per_μm": 22, "efficiency_of_an_ideal_solar_cell_0.5_μm_thick_by_direct_absorption_percent": 9.5}, "structure": {"cell": {"a": 3.79, "b": 4.452, "c": 6.075, "alpha": 101.01, "beta": 99.12, "gamma": 103.18}, "sites": [["Mn", "2i", 0.1751, 0.4382, 0.257], ["P", "2i", 0.2696, 0.9274, 0.0821], ["F", "2i", 0.2434, 0.3949, 0.6047]], "relaxed_in": "r²SCAN", "starting_structure": "a calculated one from the Alexandria database"}, "ground_state": {"method": "r²SCAN", "program": "dft", "energy_above_hull_meV_per_atom": 202, "magnetic_order": "antiferromagnetic"}, "notes_on_the_results": {"notes": ["Every transition is moved up by 0.46 eV, which makes the least direct gap 1.15 eV, as in HSE06. The band gap in HSE06 is 0.52 eV, and without phonons nothing is absorbed between the two.", "The transition across r²SCAN's least direct gap, at a point near k = (0.1, 0.07, −0.24), is weak: its Kane energy 2|p|²/m is 0.75 eV, as a mean over polarisations. No transition at that point up to 3.0 eV higher has a mean Kane energy of 1 eV.", "Some polarisation reaches 1 per μm at 1.15 eV, and at 1.31 eV all of them do, a spread of 0.16 eV. The first polarisation lies at 25° from a and the last at 12° from c, 86° apart.", "Up to 8 eV, the mean ε₂, smoothed by 0.1 eV, has peaks of 7.7 at 1.4 eV, 8.0 at 2.2 eV, 7.4 at 3.5 eV and 6.0 at 6.1 eV.", "Light of 589 nm lies above the direct gap, so the index there is the real part of a complex one, which we haven't tested and which can change fast with the wavelength. The mean index doesn't rise from 656 nm to 486, where it is 3.15 and 2.63, so it has no Abbe number.", "The mean indices, the absorption, its onsets and the efficiency are from n and k averaged over the three principal polarisations, whose permittivities are the eigenvalues of the complex tensor. The electronic permittivity is the mean of those eigenvalues in the static limit, and so needn't be the mean index squared. At 589 nm the three polarisations have indices of 2.60, 2.99 and 4.06, and coefficients 4πk/λ of 2.7, 11 and 52 per μm. The principal polarisations aren't all linear here, so their indices differ from those of linear ones, which give the birefringence. The onsets that are given for single polarisations are for linear ones, which needn't be these. Where the polarisations differ much, a real film or powder can be far from their mean, depending on its grains' size and orientation.", "Sunlight (AM1.5G) offers 66.3 mA/cm² above the band gap of 0.52 eV, of which a film 500 nm thick on a mirror, with no reflection at its front, absorbs 42.0 by direct transitions. With only the radiative loss of a perfect absorber with that gap, a film's efficiency would be 9.5%. With so indirect a gap a real film also absorbs with a phonon's help, as silicon does, and could be far more efficient.", "The remaining notes are on the crystal's structure and ground state.", "Without a U, the gap in r²SCAN of a compound with moments on an open d shell can be several times too narrow."]}, "run_times": {"this_property": ["HSE06 single point with band energies, 2 runs (6 atoms, 72 k-points, bands at 3 k-points, spin-polarised): 21 to 28 s each on 16 vCPUs (AMD EPYC).", "PBEsol+U single point, 2 runs (6 atoms, 30 k-points, spin-polarised): 5 to 6 s each on 4 vCPUs (AMD EPYC).", "PBEsol+U search for the lowest filling of the orbitals (6 atoms, 30 k-points, spin-polarised, light settings): 9 s on 4 vCPUs (AMD EPYC).", "r²SCAN single point with independent-particle optics (6 atoms, 448 k-points, 58 bands, k·p interpolation between the k-points, spin-polarised): 42 s on 16 vCPUs (AMD EPYC).", "r²SCAN single point with independent-particle optics (6 atoms, 448 k-points, 1 k-point for the optics, 19 empty bands, spin-polarised): 50 s on 16 vCPUs (AMD EPYC).", "Together these used 39 vCPU-minutes."]}}